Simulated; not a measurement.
{"formula": "CaZn2Sb2", "space_group": "P-3m1", "property": "point defect", "of": {"defect": "Ca on Zn's site"}, "method": {"name": "r²SCAN+rVV10 supercell at one k-point, searched from several starting structures in PBEsol, corrected for its size, and set against HSE06's band edges", "program": "VASP 6.6.1, with our DFT code for the band edges and the permittivity, and pydefect 0.10.1 for the correction"}, "notes": ["An electron that might trap itself beside it wasn't sought. Only the nearest neighbours are listed, so longer bonds may be left out.", "The remaining notes are on the crystal's structure and ground state.", "With spin–orbit coupling a gap in r²SCAN+rVV10 is usually too narrow, so it needn't be nearer the real one than the gap without."], "caution": "Some of these results are doubtful; see the notes after them.", "values": {"host_band_gap_eV": 0.5, "stable_charges": [0], "transition_levels": [], "formation_energy_with_fermi_level_at_valence_band_top_eV": {"0": 1.08}, "formation_energy_with_fermi_level_in_mid_gap_eV": 1.08, "growth_for_these_energies": {"favours_the_defect": "most", "chemical_potentials_from_elements_at_0_K_eV": {"Ca": -2.07, "Zn": -0.04}, "in_equilibrium_with": ["solid Ca₄Zn₅₁ from the Materials Project", "solid Ca₁₁Zn₆Sb₁₂ (structure by analogy)"]}, "opposite_growth": {"chemical_potentials_from_elements_at_0_K_eV": {"Ca": -2.54, "Zn": -0.01}, "in_equilibrium_with": ["solid Ca₄Zn₅₁ from the Materials Project", "solid ZnSb from the Materials Project"], "adds_to_formation_energy_eV": 0.51}}, "structure": {"cell": {"a": 4.42, "c": 7.413}, "sites": [["Ca", "1a", 0, 0, 0], ["Zn", "2d", "1/3", "2/3", 0.3684], ["Sb", "2d", "1/3", "2/3", 0.7422]], "relaxed_in": "r²SCAN+rVV10", "starting_structure": "a measured one from the Crystallography Open Database"}, "ground_state": {"method": "r²SCAN+rVV10", "program": "our DFT code", "energy_above_hull_meV_per_atom": 0, "magnetic_order": "none"}, "notes_on_the_results": {"notes": ["Charges from +2 to −2 were calculated, in a supercell of 50 atoms whose images lie 10.7 Å apart. There, at one mean-value k-point, away from Γ, VASP relaxed 13 defect structures with PBEsol, and then, with r²SCAN+rVV10, the best at each charge that the defect held. A relaxation stops, often at its first step in the second functional, once it is predicted to gain under 4 meV more in the first or 8 meV in the second, and that gain is counted. One that runs out of steps may have up to 50 meV left. The size correction (after Kumagai and Oba) uses a static permittivity of 19 to 22 by axis, from our DFT code's perturbation theory with r²SCAN. That functional gives this crystal a direct gap of only 0.16 eV, so the permittivity is a rough one, from a coarse k-mesh that avoids the points of high symmetry.", "Aligned by the mean electrostatic potential, HSE06's valence-band top lies 0.13 eV below r²SCAN+rVV10's, and its conduction-band bottom 0.24 eV above r²SCAN+rVV10's, whose gap is 0.14 eV with the supercell's settings. Spin–orbit coupling is left out, and may narrow that gap by up to a few tenths of an eV. Unless it is said below, a deep level stays put while those edges move, so its depth changes by that edge's shift.", "The defect is neutral at every Fermi level, with no level in the gap.", "At a charge of 0, it has 4 Sb at 2.91 Å and 3 Zn at 3.18 to 3.23 Å, where Zn had 4 Sb at 2.68 to 2.77 Å and 3 Zn at 3.21 Å.", "The remaining notes are on the crystal's structure and ground state.", "In r²SCAN+rVV10, a gap as narrow as this crystal's is often half the real one, or less."], "on_the_method": {"known_error": "This sort of defect wasn't checked systematically, but donors' levels deeper than 0.1 eV were 0.4 eV from measured ones on average, and anion vacancies' 0.6 eV; formation energies were 0.5 eV off for Schottky and Frenkel pairs, nearly all in halides, and a like calculation of neutral oxygen vacancies was 0.8 eV off."}}, "run_times": {"this_property": ["Our DFT code, r²SCAN single point, 2 runs (5 atoms): 6 s (75 k-points) and 7 s (375 k-points) on 4 vCPUs (AMD EPYC).", "Our DFT code, r²SCAN single point with band energies, 3 runs (5 atoms, 240 k-points): from 7 s (bands at 3 k-points) to 18 s (bands at 139 k-points) on 4 vCPUs, summing to 33 s.", "Our DFT code, HSE06 single point (5 atoms, 144 k-points): 20 s on 16 vCPUs (AMD EPYC).", "Our DFT code, HSE06 single point with band energies (5 atoms, 144 k-points, bands at 4 k-points): 43 s on 16 vCPUs (AMD EPYC).", "Our DFT code, r²SCAN single point with band energies (5 atoms, 196 k-points, bands at 4 k-points): 7 s on 4 vCPUs (AMD EPYC).", "Our DFT code, r²SCAN DFPT permittivity and Born charges with their ground state (5 atoms, 75 k-points): 2.3 min on 4 vCPUs (AMD EPYC).", "Our DFT code, r²SCAN DFPT Γ-point phonons with their ground state (5 atoms, 75 k-points): 4.5 min on 4 vCPUs (AMD EPYC).", "pydefect, finite-size charge corrections, 11 runs: 2 s each on 4 vCPUs (AMD EPYC), summing to 22 s.", "Its runs, timed or not, include those on the perfect crystal, and any on an element, but not those behind its hull of competing phases."]}}